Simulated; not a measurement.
{"formula": "CrPSe3", "space_group": "Pnma", "property": "relaxed structure and formation energy", "method": {"name": "r²SCAN+rVV10", "program": "dft", "known_error": "On crystals of molecules or chains in our tests, it missed measured formation enthalpies by 0.07 eV per atom and volumes by 3% on average. Its competing phases and elements may have used any of our builds. Put on one zero, their energies agreed within 0.13 meV per atom in nine of ten, but about one magnetic run in fifty ended in another state."}, "notes": ["The hull is built from a list of measured and predicted phases of these elements, in the same method. Most of those were relaxed by a learned potential and then loosely by DFT, which in a few left the potential's cell as it was.", "In our tests the cohesive energies of 22 transition metals missed by 0.4 eV per atom on average, and a compound carries its elements' errors in proportion.", "A label such as Se1 counts that element's sites, in the structure's order.", "r²SCAN+rVV10 can choose the wrong magnetic order, or give one to a crystal that really has none."], "caution": "Some of these results are doubtful; see the notes after them.", "structure": {"cell": {"a": 9.393, "b": 3.582, "c": 13.28}, "sites": [["Cr", "4c", 0.1508, 0.25, 0.0432], ["P", "4c", 0.0636, 0.25, 0.6407], ["Se", "4c", 0.0039, 0.25, 0.8879], ["Se", "4c", 0.1696, 0.25, 0.4839], ["Se", "4c", 0.2941, 0.25, 0.2067]], "relaxed_in": "r²SCAN+rVV10", "before_relaxation": {"source": "a guess, made by putting other elements into another crystal's structure, and relaxing or resizing it with learned potentials", "space_group": "Pnma", "cell": {"a": 9.82, "b": 3.526, "c": 14.17}, "sites": [["Cr", "4c", 0.1366, 0.25, 0.0493], ["P", "4c", 0.0979, 0.25, 0.6489], ["Se", "4c", 0.0208, 0.25, 0.8929], ["Se", "4c", 0.1844, 0.25, 0.4998], ["Se", "4c", 0.2658, 0.25, 0.2109]]}}, "values": {"formation_energy_eV_per_atom": -0.415, "energy_above_hull_meV_per_atom": 58, "cohesive_energy_eV_per_atom": 3.49, "band_gap_eV": 0.24, "gap_is_direct": true, "least_direct_gap_eV": 0.24, "density_g_per_cm3": 4.75, "volume_Å3_per_atom": 22.35, "magnetic_order": "ferromagnetic", "kind_of_order_is_decided_in_this_method": true, "net_moment_μB_per_formula_unit": 3.0, "dimensions_of_bonding": 1, "is_polar": false, "nearest_neighbours_Å": {"P–Se": 2.31, "Cr–Se": 2.48}, "neighbours": {"Cr": "6 Se (3 at 2.48, 1 at 2.55 and 2 at 2.58 Å) [CrSe₆ octahedron, angles 85 to 96°]", "P": "3 Se (1 at 2.31 and 2 at 2.40 Å)", "Se1": "3 Cr at 2.48 Å", "Se2": "1 P at 2.31 Å and 2 Cr at 2.58 Å", "Se3": "2 P at 2.40 Å and 1 Cr at 2.55 Å"}, "shortest_distances_of_other_pairs_Å": {"Cr–Cr": 3.54}, "lowest_mixture_of_other_formulas": [{"formula": "CrPSe4", "space_group": "C2/m", "share_of_atoms": 0.72, "formation_energy_eV_per_atom": -0.424, "structure_is_by_analogy": true}, {"formula": "Cr2Se3", "space_group": "R-3", "share_of_atoms": 0.2, "formation_energy_eV_per_atom": -0.834, "structure_is_from": "the Materials Project"}, {"formula": "P", "share_of_atoms": 0.08}], "energy_above_that_mixture_meV_per_atom": 58}, "notes_on_the_results": {"notes": ["DFT reaches this structure both by itself and after a learned potential has taken the relaxation's first steps. No distortion of lower symmetry was looked for, except any that an order of spins or orbitals brings, so the crystal may be unstable against one.", "Through its 6 Se, Cr shares edges with 4 Cr and 2 P. Through its 3 Se, P shares edges with 2 Cr, and corners with 2 P (P–Se–P 97°).", "The strongest bonds, judged by their lengths, form chains, and the shortest contact between those is P–Se at 3.28 Å.", "The formation energy is relative to antiferromagnetic bcc Cr, black P (measured enthalpies usually start from red P or else from white P, which lies higher) and trigonal Se.", "Another structure of this formula, one built by analogy with a form of MnPSe₃, in space group R-3, lies 12 meV per atom above the crystal.", "Another structure of this formula, one from the Materials Project in space group C2/m, lies 14 meV per atom above the crystal.", "The band gap is direct, at Γ. Both edges of the gap belong to the majority spin.", "Calculated moments can open a gap as narrow as this crystal's in one that is really a metal, as r²SCAN's do in TaSe₂, though a real gap may also be wider."]}, "run_times": {"relaxation_and_ground_state": ["The learned potential PET-OMat, first guess at the structure, which DFT may not use (20 atoms): 12 s on 4 vCPUs (AMD EPYC).", "r²SCAN+rVV10 single point, 3 runs (20 atoms): from 28 s (48 k-points, light settings) to 64 s (20 k-points, spin-polarised) on 4 vCPUs (Intel Xeon), summing to 2.2 min.", "r²SCAN+rVV10 single point, 16 runs (spin-polarised): from 6 s (20 atoms, 48 k-points, light settings) to 47 s (40 atoms, 24 k-points, light settings) on 16 vCPUs, summing to 6.5 min.", "r²SCAN+rVV10 relaxation, 10 runs (spin-polarised): from 9 s (20 atoms, 20 k-points, 2 steps) to 4.2 min (80 atoms, 16 k-points, 8 steps) on 16 vCPUs, summing to 14 min.", "r²SCAN+rVV10 single point with band energies, 2 runs (20 atoms, 128 k-points, spin-polarised): 15 s (bands at 5 k-points) and 58 s (bands at 87 k-points) on 16 vCPUs.", "Together these used 6.1 vCPU-hours."]}}